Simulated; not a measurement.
{"material": "amorphous Al₅₀Si₅₀ oxynitride with 9% N", "family": "silicate glasses and oxynitrides", "design": {"base": "Si", "second": "Al", "second_percent": 50, "third": null, "third_percent": 0, "fourth": null, "fourth_percent": 0, "nitrogen": 9}, "nominal_atomic_percent": {"Al": 18.69, "N": 5.64, "O": 56.98, "Si": 18.69}, "method": "One cell of this glass, which learned potentials quenched from the melt and DFT then relaxed. One cell's values scatter about the glass's. Springs kept the hot anions from pairing. So fast a quench leaves more disorder than a real glass has, and the composition may really crystallise or unmix. VASP then calculated the cells in r²SCAN+rVV10 at one k-point, without spin. A cell counts as relaxed if no force is over 0.15 eV/Å. A learned potential proposes how the ions follow a strain or a field, and directions in which it slides are pinned. That can leave one cell's modulus a fifth too high. The moduli are Voigt's averages, an upper bound. Neighbours are counted within 1.32 times the cation's usual distance to its three nearest anions, and their means are over the cations. The mean bond length averages each kind of bond's median. The formation energy is from the elements' crystals and molecules, whose runs had their own cutoff and k-meshes, with no correction. The electrons' responses are plain r²SCAN's. The spectrum is of independent electrons on a finer mesh, with the empty bands raised by HSE06's shift. Tauc's line is fitted where α is 30,000 to 200,000 per cm, and no gap is given where it ends well below the cells' lowest transitions. The index is at 633 nm, from ε∞ in a finite field, with that spectrum's dispersion.", "check_against_measurements": {"summary": "Against measurements on dense films and bulk glasses of oxides and oxynitrides, this method's mean error, and its root-mean-square error in a change, were: density 1% low and 5% (45 cases); Young's modulus 18% low and 21% (29 cases); index 1% high and 3% (34 cases); dielectric constant κ 3% low and 37% (76 cases); Tauc gap 13% low and 23% (31 cases, and 1 with no value). Over amorphous materials of all sorts, they were 1% high and 2% for 50 bond lengths, and 1% high and 13% for 53 coordination numbers. No formation energy or thermal conductivity was compared.", "properties": {"density": {"bar": "met", "least_change_taken_as_resolved": "12%"}, "Young's modulus": {"bar": "missed, with an error in a change of 21% (23% among films), against a bar of 11% and 64% for predicting no change", "least_change_taken_as_resolved": "26%"}, "refractive index": {"bar": "missed, with an error in a change of 4.1% among films, against a bar of 3.5% and 19% for predicting no change", "least_change_taken_as_resolved": "7%"}, "dielectric constant κ": {"bar": "missed, with an error in a change of 37% (45% among films), against a bar of 15% and 90% for predicting no change", "least_change_taken_as_resolved": "45%"}, "Tauc gap": {"bar": "missed, with an error in a change of 23%, against a bar of 9% and 39% for predicting no change", "least_change_taken_as_resolved": "26%"}, "mean bond length": {"bar": "missed, with an error in a change of 2.7% among films, against a bar of 2% and 22% for predicting no change", "least_change_taken_as_resolved": "4%"}, "mean coordination number": {"bar": "missed, with an error in a change of 13% (15% among films), against a bar of 10% and 69% for predicting no change", "least_change_taken_as_resolved": "17%"}}}, "atoms_in_the_cell": {"Al": 19, "N": 5, "O": 57, "Si": 18}, "density_g_per_cm3": 2.972, "mean_coordination": 4.297, "mean_bond_length_angstrom": 1.748, "formation_energy_ev_per_atom": -2.899, "static_dielectric_constant": 7.482, "refractive_index": 1.661, "tauc_gap_ev": 6.067, "electronic_dielectric_constant": 2.718, "hse06_gap_between_levels_at_gamma_ev": 5.21, "failures": ["It gave no elastic constants. They came out unstable, which this method's noise can cause."], "structure_from_the_learned_potential": {"cubic_cell_side_angstrom": 10.389, "positions_angstrom": {"Al": [[9.069, 9.824, 3.74], [9.441, 9.966, 0.944], [0.099, 3.506, 5.738], [8.588, 2.239, 3.169], [3.358, 4.474, 0.394], [0.952, 4.553, 8.506], [2.672, 7.365, 2.042], [8.069, 4.862, 4.812], [1.908, 8.884, 5.049], [9.212, 8.976, 6.767], [2.83, 1.736, 2.096], [0.757, 7.433, 9.624], [8.252, 8.303, 9.277], [1.914, 1.942, 10.054], [6.876, 3.072, 10.059], [4.055, 0.259, 5.848], [6.563, 9.114, 4.72], [9.069, 5.85, 7.342], [4.031, 5.698, 8.455]], "N": [[8.254, 1.882, 9.83], [9.163, 3.319, 1.609], [2.233, 3.894, 7.08], [0.865, 1.858, 5.673], [2.887, 7.884, 3.793]], "O": [[8.195, 1.114, 4.759], [0.45, 9.921, 4.264], [7.126, 4.762, 0.592], [7.727, 9.274, 0.466], [6.093, 7.291, 1.316], [4.011, 1.731, 6.732], [1.376, 1.727, 3.008], [1.895, 8.205, 8.636], [7.397, 5.193, 6.487], [5.302, 9.881, 1.06], [4.919, 3.989, 2.146], [7.068, 1.305, 7.281], [8.303, 8.995, 5.217], [0.197, 1.033, 0.35], [9.605, 1.644, 7.649], [3.209, 9.231, 6.595], [2.472, 3.099, 1.067], [9.095, 6.183, 1.208], [7.716, 5.196, 3.161], [3.322, 8.35, 0.808], [6.963, 9.163, 3.022], [4.788, 4.674, 7.215], [4.955, 6.064, 3.823], [1.789, 1.363, 8.171], [4.0, 9.777, 9.068], [6.858, 2.43, 3.026], [1.135, 4.969, 5.102], [3.134, 5.607, 1.951], [9.876, 8.603, 10.063], [9.024, 0.632, 2.421], [2.85, 0.613, 0.664], [3.403, 2.778, 9.243], [9.251, 6.087, 5.427], [2.745, 0.17, 4.659], [5.791, 0.302, 5.295], [3.308, 6.262, 5.856], [5.694, 2.255, 0.589], [8.768, 7.556, 7.636], [4.882, 5.417, 10.075], [1.115, 7.177, 1.046], [4.359, 1.576, 2.847], [7.135, 6.91, 9.404], [9.952, 4.286, 7.227], [0.27, 6.477, 3.269], [5.302, 8.111, 5.27], [6.756, 3.685, 8.471], [0.004, 6.045, 8.799], [6.402, 3.083, 5.697], [9.618, 8.66, 2.31], [4.337, 7.348, 8.158], [0.347, 9.832, 6.877], [0.801, 7.649, 5.677], [9.157, 3.477, 4.555], [8.33, 9.829, 8.238], [2.498, 5.271, 9.385], [3.376, 4.084, 4.355], [0.496, 3.225, 9.698]], "Si": [[3.874, 9.751, 0.304], [0.327, 6.391, 4.851], [5.533, 2.435, 2.173], [3.346, 8.593, 8.133], [2.718, 4.753, 5.707], [4.124, 7.172, 4.704], [4.085, 4.912, 3.134], [1.315, 0.942, 4.366], [10.129, 7.172, 1.927], [0.566, 1.004, 7.097], [6.915, 1.516, 5.68], [9.683, 2.443, 0.213], [3.027, 2.516, 7.699], [6.275, 4.11, 7.028], [6.284, 6.178, 0.134], [8.264, 1.085, 8.341], [6.501, 8.891, 1.484], [8.37, 4.806, 1.745]]}}, "structure_relaxed_by_dft": {"cubic_cell_side_angstrom": 10.378, "positions_angstrom": {"Al": [[9.05, 9.818, 3.731], [9.437, 9.964, 0.936], [0.089, 3.506, 5.726], [8.584, 2.238, 3.167], [3.35, 4.444, 0.375], [0.944, 4.558, 8.502], [2.674, 7.343, 2.024], [8.054, 4.865, 4.807], [1.917, 8.876, 5.038], [9.22, 8.969, 6.757], [2.816, 1.725, 2.101], [0.76, 7.43, 9.614], [8.247, 8.297, 9.264], [1.895, 1.934, 10.052], [6.858, 3.066, 10.048], [4.053, 0.274, 5.839], [6.564, 9.092, 4.722], [9.053, 5.848, 7.343], [4.016, 5.691, 8.444]], "N": [[8.245, 1.882, 9.831], [9.167, 3.327, 1.622], [2.234, 3.904, 7.082], [0.872, 1.866, 5.676], [2.894, 7.875, 3.775]], "O": [[8.194, 1.107, 4.749], [0.444, 9.908, 4.26], [7.117, 4.746, 0.592], [7.721, 9.259, 0.462], [6.084, 7.276, 1.317], [4.012, 1.733, 6.744], [1.36, 1.724, 3.005], [1.896, 8.197, 8.619], [7.385, 5.193, 6.482], [5.295, 9.869, 1.069], [4.906, 3.964, 2.136], [7.058, 1.302, 7.273], [8.304, 8.982, 5.211], [0.204, 1.037, 0.345], [9.596, 1.651, 7.644], [3.219, 9.221, 6.576], [2.457, 3.087, 1.074], [9.072, 6.186, 1.204], [7.695, 5.201, 3.16], [3.318, 8.333, 0.789], [6.969, 9.153, 3.023], [4.775, 4.664, 7.207], [4.952, 6.034, 3.816], [1.794, 1.382, 8.179], [4.006, 9.772, 9.051], [6.852, 2.42, 3.018], [1.127, 4.964, 5.099], [3.133, 5.59, 1.933], [9.873, 8.604, 10.048], [9.018, 0.639, 2.411], [2.845, 0.609, 0.663], [3.404, 2.808, 9.257], [9.239, 6.079, 5.429], [2.739, 0.177, 4.658], [5.785, 0.297, 5.286], [3.304, 6.255, 5.844], [5.676, 2.235, 0.578], [8.771, 7.555, 7.627], [4.876, 5.399, 10.057], [1.113, 7.167, 1.039], [4.348, 1.558, 2.849], [7.134, 6.901, 9.39], [9.944, 4.286, 7.219], [0.254, 6.467, 3.265], [5.313, 8.076, 5.268], [6.752, 3.691, 8.466], [10.372, 6.044, 8.8], [6.398, 3.079, 5.689], [9.616, 8.66, 2.306], [4.341, 7.337, 8.147], [0.364, 9.828, 6.88], [0.807, 7.648, 5.677], [9.137, 3.473, 4.546], [8.333, 9.821, 8.227], [2.486, 5.28, 9.377], [3.363, 4.066, 4.35], [0.494, 3.231, 9.69]], "Si": [[3.871, 9.74, 0.299], [0.324, 6.392, 4.848], [5.525, 2.412, 2.167], [3.349, 8.584, 8.114], [2.71, 4.747, 5.701], [4.127, 7.155, 4.689], [4.072, 4.89, 3.121], [1.304, 0.944, 4.367], [10.115, 7.169, 1.921], [0.574, 1.014, 7.1], [6.908, 1.509, 5.67], [9.671, 2.452, 0.223], [3.036, 2.535, 7.709], [6.266, 4.108, 7.02], [6.276, 6.163, 0.13], [8.256, 1.087, 8.338], [6.498, 8.877, 1.485], [8.36, 4.805, 1.749]]}}, "run_times": ["melt and quench on the learned potential PET-MAD-S 1.6 (with VASP's single points, to correct its pressure), 6 runs (99 to 104 atoms): 5,525 to 5,750 s each on 4 vCPUs (AMD EPYC).", "r²SCAN+rVV10 relaxation in VASP, 6 runs (99 to 104 atoms): 172 to 559 s each on 16 vCPUs (AMD EPYC, Intel Xeon).", "r²SCAN response to a field in VASP, 4 runs (99 atoms): 807 to 1,143 s each on 16 vCPUs (AMD EPYC, Intel Xeon).", "r²SCAN+rVV10 force constants in VASP, 4 runs (99 atoms): 374 to 587 s each on 16 vCPUs (AMD EPYC, Intel Xeon).", "r²SCAN+rVV10 elastic constants in VASP, 5 runs (99 to 104 atoms): 671 to 891 s each on 16 vCPUs (AMD EPYC).", "HSE06 levels in VASP, 4 runs (99 atoms): 100 to 137 s each on 16 vCPUs (AMD EPYC, Intel Xeon).", "r²SCAN optical spectrum in VASP, 4 runs (99 atoms): 288 to 510 s each on 16 vCPUs (AMD EPYC, Intel Xeon).", "r²SCAN+rVV10 elastic constants in VASP, with no result: 556 s on 16 vCPUs (Intel Xeon).", "r²SCAN response to a field in VASP (again, by damped steps, as the Born charges had missed their sum rule) (99 atoms): 2,735 s on 16 vCPUs (AMD EPYC)."]}